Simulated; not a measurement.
{"formula": "ScPaTe4", "space_group": "C2/m", "property": "orbital make-up of the electronic states", "method": {"name": "r²SCAN+rVV10, with Löwdin's projections of the states", "program": "our DFT code", "known_error": "In our tests on 61 crystals, our DFT code and VASP agreed within 0.05 eV on a centre and 1 point on a share nine times in ten, but another choice of orbitals often changes a share by 10 to 60% of itself, and typically moves a centre by 0.1 eV, or by 0.3 for an early metal's d and 0.7 for a metal's p."}, "notes": ["Our DFT code projects the states on free atoms' orbitals, made orthogonal by Löwdin's method, and our own script averages over energy, so counts and shares are approximate.", "A shell's centre is the mean energy of the middle 80% of its filled states, over all its element's atoms, and its marks are the means around their 10% and 90% points. Its count includes its share of the bonds, so a formally empty shell has one too.", "Energies are from the valence-band top, and states are counted down to −12 eV, or −17 for Sc 3d, Pa 6d, Te 5s and Te 5p. A shell may have gaps between its marks, so its centre is a mean and needn't be a level. Weight in a distant band can pull a mark far out, and the centre too.", "In reality the 5f states of Pa are much changed by spin–orbit coupling and by correlation, which are left out, so their figures are only a rough guide.", "The shares of the highest filled and the lowest empty state are means over any states that are degenerate with them. Those within 0.3 eV can differ, since a flatter band nearby can outweigh that state.", "The rest of the states lies in shells that aren't named, such as most elements' outer s, or in no orbital, as between the atoms. Most metals' empty p shells aren't projected on, so their neighbours' counts and shares take in part of that weight.", "The d shells of Sc and Pa are wide enough to take in part of the neighbours' states, so their weight in the filled states can be too high.", "These states are calculated without spin–orbit coupling, which would split Te 5p.", "The remaining notes are on the crystal's structure and ground state.", "Few compounds of Pa have been made, so a missing competing phase is likelier than usual.", "Without spin–orbit coupling, a narrow gap in r²SCAN+rVV10 of a compound of Sb, Te, Hg or Tl can be too wide as well as too narrow.", "With spin–orbit coupling a gap in r²SCAN+rVV10 is usually too narrow, so it needn't be nearer the real one than the gap without."], "structure": {"cell": {"a": 15.273, "b": 4.25, "c": 7.178, "beta": 117.86}, "sites": [["Sc", "2a", 0, 0, 0], ["Pa", "2d", 0, 0.5, 0.5], ["Te", "4i", 0.13, 0, 0.458], ["Te", "4i", 0.375, 0, 0.037]], "relaxed_in": "r²SCAN+rVV10", "starting_structure": "a calculated one from the Alexandria database"}, "values": {"filled_shells": {"Sc 3d": {"electrons_per_atom": 1.7, "centre_eV": -1.76, "lower_mark_eV": null, "upper_mark_eV": -0.9}, "Pa 6d": {"electrons_per_atom": 2.9, "centre_eV": null, "lower_mark_eV": null, "upper_mark_eV": -1.3}, "Pa 5f": {"electrons_per_atom": 1.6, "centre_eV": -1.04, "lower_mark_eV": -2.6, "upper_mark_eV": -0.4}, "Te 5s": {"electrons_per_atom": 1.7, "centre_eV": -10.29, "lower_mark_eV": -10.8, "upper_mark_eV": -8.3}, "Te 5p": {"electrons_per_atom": 4.3, "centre_eV": -1.89, "lower_mark_eV": -3.3, "upper_mark_eV": -0.7}}, "shares_within_0.3_eV_of_the_valence_band_top_percent": {"Te 5p": 73, "Pa 5f": 20, "Pa 6d": 2, "Sc 3d": 2, "Te 5s": 1, "the rest": 1}, "shares_within_0.3_eV_of_the_conduction_band_bottom_percent": {"Pa 5f": 89, "Sc 3d": 4, "Pa 6d": 3, "Te 5p": 2, "the rest": 1}, "shares_of_the_highest_filled_state_percent": {"Te 5p": 92, "Pa 6d": 5, "Te 5s": 1, "the rest": 2}, "shares_of_the_lowest_empty_state_percent": {"Pa 5f": 87, "Sc 3d": 11, "Te 5p": 1, "the rest": 1}}, "ground_state": {"method": "r²SCAN+rVV10", "program": "our DFT code", "energy_above_hull_meV_per_atom": 27, "magnetic_order": "none"}, "notes_on_the_results": {"notes": ["Part of Pa 6d lies far down, among the s bands, which pull its lower mark down to −10.4 eV, and can pull its centre too, which comes out at −3.28 eV, so neither is given as a value.", "Part of Sc 3d lies far down, among the s bands, which pull its lower mark down to −6.2 eV, so that isn't given as a value."]}, "run_times": {"this_property": ["Our DFT code, r²SCAN+rVV10 single point with density of states (6 atoms, 245 k-points, 1,764-point k-mesh for the density of states): 39 s on 16 vCPUs (Intel Xeon)."]}}